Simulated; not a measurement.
{"formula": "HfTi8", "space_group": "I4/mmm", "property": "optical response and colour of a metal", "method": {"name": "r²SCAN", "program": "dft", "known_error": "In our tests on 21 metals, its reflectance near 633 nm missed the measured one by 4 percentage points in the median, but by 19 to 28 in copper, TiN and AuAl₂, and in an earlier test by 38 in VN."}, "notes": ["The spectrum is that of independent particles, without local fields or spin–orbit coupling. The free electrons' damping isn't calculated, but taken as 0.1 eV. The transitions between bands are smeared by 0.1 eV, and their lifetimes, which would smooth peaks and dips, are left out.", "A reflectance is a flat surface's at normal incidence, and the colour is that of its mirror reflection in daylight. They and ε are means over polarisations. The film is free-standing and has that mean ε, and the sunlight is AM1.5G. The sphere is far smaller than the wavelength, and a value for a range is a mean over photon energy. The dip is the lowest clear local minimum from 390 to 750 nm, and its place is only rough.", "The lowest plasmon is taken as the first energy at which ε₁ rises through zero with an ε₂ under 2, or under 5 if that zero is sharp. The strongest peak of energy loss can lie far higher. Over 8 eV ε₁ often grazes zero, so the plasmon can be many eV wide, and another zero could have counted. Its energy hasn't been tested against measurement."], "structure": {"cell": {"a": 8.832, "c": 4.134}, "sites": [["Hf", "2a", 0, 0, 0], ["Ti", "8h", 0.3289, 0.3289, 0], ["Ti", "8i", 0.3357, 0, 0]], "relaxed_in": "r²SCAN", "starting_structure": "a calculated one from the Alexandria database"}, "values": {"unscreened_plasma_energy_of_free_electrons_eV": 4.55, "polarisation_of_plasmon_and_onset": "none, as they are those of the mean ε", "lowest_plasmon_eV": 17.22, "interband_onset_eV": null, "reflectance_percent": {"450 nm": 49, "550 nm": 49, "633 nm": 53, "650 nm": 54}, "permittivity_at_633_nm": {"ε1": -1.9, "ε2": 17}, "dip_in_reflectance": {"wavelength_nm": 510, "reflectance_percent": 48}, "interband_ε2": {"0.5 eV": 26, "0.75 eV": 30, "1 eV": 37, "1.25 eV": 33, "1.5 eV": 24, "2 eV": 16, "3 eV": 18, "5 eV": 6.0}, "plasmonic_quality_−ε1/ε2_at_633_nm": 0.11, "colour_CIELAB": {"L*": 76, "a*": 3, "b*": 1, "C*": 3}, "sunlight_absorbed_by_an_opaque_piece_percent": 40, "daylight_through_a_10_nm_film_percent": 27, "width_of_hyperbolic_range_eV": 0.0, "absorption_of_a_small_sphere_in_water_um2_per_um3": {"400 to 700 nm": 14, "700 to 1350 nm": 5.2}, "mean_interband_ε2_from_800_to_2500_nm": 31}, "ground_state": {"method": "r²SCAN", "program": "dft", "energy_above_hull_meV_per_atom": 104, "magnetic_order": "none"}, "notes_on_the_results": {"notes": ["The free electrons' plasma energy is 4.55 eV (4.5 across c and 4.6 along c). The mean ε₁ first rises through zero at 2.16 eV, but with an ε₂ of 16 that is too damped to count as a plasmon. The lowest zero that is sharp, or has little loss, is the plasmon at 17.22 eV.", "Up to 8 eV, the mean ε₂ of the transitions between bands has local peaks of 37 at 1.0 eV and 4.9 at 7.8 eV. It is already over 1 at 0.3 eV, the lowest energy that is looked at, so no onset is given. A clear window, in which it stays under 1 just above the plasmon, is looked for only where the plasmon lies under 5 eV.", "The absorption of a small sphere of it in water has no strong, clear peak between 0.5 and 5 eV, but rises to 66 μm² per μm³ by 5 eV. The sphere's plasmon needs ε₁ near −3.5 and a small ε₂."]}, "run_times": {"this_property": ["r²SCAN single point with independent-particle optics (9 atoms, 375 k-points, 158 bands, k·p interpolation between the k-points): 1.8 min on 4 vCPUs (AMD EPYC)."]}}